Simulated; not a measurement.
{"formula": "BeAs2", "space_group": "C2/c", "property": "point defect", "of": {"defect": "O on As's site", "site": ["As", "8f", 0.1691, 0.0627, 0.9273]}, "method": {"name": "r²SCAN supercell at one k-point, searched from several starting structures in PBEsol, corrected for its size, and set against HSE06's band edges", "program": "VASP 6.6.1, with our DFT code for the band edges and the permittivity, and pydefect 0.10.1 for the correction", "known_error": "Twenty donors' levels were 0.15 eV from measured ones on average, but the seven deeper than 0.1 eV were 0.4 off and the worst 1.4; formation energies were 0.5 eV off for Schottky and Frenkel pairs, nearly all in halides, and a like calculation of neutral oxygen vacancies was 0.8 eV off."}, "notes": ["O₂ is taken as no richer than at 1000 K and 1 bar, and all else is at 0 K."], "caution": "Some of these results are doubtful; see the notes after them.", "values": {"host_band_gap_eV": 1.01, "stable_charges": null, "transition_levels": [{"charges": "0/-1", "above_valence_band_eV": null, "below_conduction_band_eV": null}], "formation_energy_with_fermi_level_at_valence_band_top_eV": {"0": null, "-1": 4.32, "-2": 5.36, "-3": 6.95}, "formation_energy_with_fermi_level_in_mid_gap_eV": null, "growth_for_these_energies": {"favours_the_defect": "most", "chemical_potentials_from_elements_at_0_K_eV": {"O": -5.24, "As": 0.0}, "in_equilibrium_with": ["elemental As", "solid BeO from the Materials Project"]}}, "structure": {"cell": {"a": 10.694, "b": 10.692, "c": 8.369, "beta": 108.61}, "sites": [["Be", "8f", 0.0826, 0.1862, 0.0755], ["Be", "8f", 0.17, 0.4389, 0.4242], ["As", "4e", 0, 0.0746, 0.25], ["As", "4e", 0, 0.5503, 0.25], ["As", "8f", 0.0798, 0.3125, 0.5705], ["As", "8f", 0.1691, 0.0627, 0.9273], ["As", "8f", 0.2381, 0.3122, 0.2504]], "relaxed_in": "r²SCAN", "starting_structure": "a guess, made by putting other elements into another crystal's structure, and relaxing or resizing it with learned potentials"}, "ground_state": {"method": "r²SCAN", "program": "our DFT code", "energy_above_hull_meV_per_atom": 0, "magnetic_order": "none"}, "notes_on_the_results": {"notes": ["Charges from +1 to −3 were calculated, in a supercell of 48 atoms whose images lie 9.9 Å apart. There, at one mean-value k-point, away from Γ, VASP relaxed 22 defect structures with PBEsol, and then, with r²SCAN, the best at each charge that the defect held. A relaxation stops, often at its first step in the second functional, once it is predicted to gain under 4 meV more in the first or 8 meV in the second, and that gain is counted. One that runs out of steps may have up to 50 meV left. The size correction (after Kumagai and Oba) uses a static permittivity of 11.5 to 12.0 by axis. Of three sites it is on the one that is lowest at a charge of +1, by 0.46 and 0.59 eV in PBEsol. Its other charges were started only there, and on another site its levels may differ. Of the five sites that As has, only three were calculated.", "Aligned by the mean electrostatic potential, HSE06's valence-band top lies 0.23 eV below r²SCAN's, and its conduction-band bottom 0.16 eV above r²SCAN's, whose gap is 0.63 eV with the supercell's settings. Unless it is said below, a deep level stays put while those edges move, so its depth changes by that edge's shift.", "At a charge of −1, it has 2 Be at 1.51 Å, where As had 2 Be at 2.21 Å and 2 As at 2.43 Å (of which 2 As are now 2.77 to 2.97 Å away), and lies 0.5 Å off the site.", "The charge +1 would be stable if its energy weren't taken to move with the valence-band top from r²SCAN to HSE06. In our runs HSE06 gave about two thirds of such defects a positive charge, so any level near that band may be wrong, and +1 may be stable. The hole at a charge of 0 may then be deep, so that charge's energy and levels aren't settled. That charge may be the lowest in mid-gap, so the energy there isn't settled.", "These numbers aren't settled, and are only for information. The charges that came out stable are 0 and −1. With the Fermi level at the valence-band top, the formation energy came out at 4.29 eV at a charge of 0. Counted from the valence-band top, the runs put the level (0/−1) at 0.03 eV. In mid-gap the formation energy came out at 3.81 eV.", "With the Fermi level at the valence-band top, the formation energy is 4.67 eV at a charge of +1. By these runs that charge is never stable, and in a larger cell the defect may not keep it.", "At a charge of −2 and −3, where it isn't stable, the last carriers may be the band's own, which only so small a cell holds near the defect. The size correction reaches 1.9 eV, so the energy at a charge of −3 is less sure. Only the nearest neighbours are listed, so longer bonds may be left out.", "The remaining notes are on the crystal's structure and ground state.", "At its size, the gap in r²SCAN is typically 20 to 40% too narrow, by our tests, and can be under half the real one."]}, "run_times": {"this_property": ["Our DFT code, r²SCAN single point (24 atoms, 18 k-points): 17 s on 4 vCPUs (AMD EPYC).", "Our DFT code, HSE06 single point with band energies, 2 runs (24 atoms, 45 k-points): 4.1 min (bands at 2 k-points) and 4.5 min (bands at 1 k-point) on 32 vCPUs (AMD EPYC).", "Our DFT code, r²SCAN single point with band energies (24 atoms, 45 k-points, bands at 4 k-points): 12 s on 16 vCPUs (AMD EPYC).", "Our DFT code, r²SCAN DFPT Γ-point phonons, permittivity and Born charges with their ground state (24 atoms, 100 k-points, further k-points of its own for the field's response): 5.8 min on 16 vCPUs (AMD EPYC).", "pydefect, finite-size charge corrections, 23 runs: 2 to 3 s each on 4 vCPUs, summing to 50 s.", "Its runs, timed or not, include those on the perfect crystal, and any on an element, but not those behind its hull of competing phases."]}}